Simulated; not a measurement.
{"formula": "Tl3PaPu2Se6", "space_group": "C2/m", "property": "plasma frequency and Fermi velocity", "method": {"name": "r²SCAN+rVV10", "program": "The DFT code and BoltzTraP2 26.3.1", "known_error": "In our tests on 28 metals, its plasma frequencies missed the measured ones by 13% in the median and were mostly too high, most of all in the magnets Fe and FeSn, at 1.7 and 2.6 times the measured."}, "notes": ["BoltzTraP2 interpolated the bands from 504 irreducible k-points. The sums over the Fermi surface are at 300 K, without spin–orbit coupling. The plasma frequency is Drude's, unscreened. All electrons are taken to have one mean free path λ, which isn't calculated. Correlations that make electrons heavier are left out.", "In reality an actinide's 5f bands are much changed by spin–orbit coupling and by correlation, which are left out, so these figures are only a rough guide wherever those bands reach the Fermi level.", "These are the figures of the magnetic order that is given, and can change much with that order.", "The remaining notes are on the crystal's structure and ground state.", "One compound that might be among its lowest competing phases, PaPu₂Se₅ (structure by analogy, space group Pnma, with 32 atoms in its primitive cell), went uncalculated, so the energy above the hull may be too low.", "Few compounds of Pa have been made, so a missing competing phase is likelier than usual.", "A partly filled 5f shell has several states in r²SCAN, and a calculation can end in one that is up to 0.1 eV per atom above the lowest, with another gap and another ranking of the magnetic orders.", "The ground state's moments on protactinium and plutonium are the spins alone, without the orbital moments that spin–orbit coupling brings. The real moments on protactinium and plutonium, and their order, may be quite different, or they may vanish.", "r²SCAN puts the filled 5f levels of protactinium and plutonium too high and the empty ones too low, which can close a gap, and then makes its magnetic order unreliable.", "r²SCAN+rVV10 can give a metal moments that are too large, or that the real one lacks, and can choose the wrong order."], "values": {"plasma_frequency_eV": 0.44, "rms_fermi_velocity_1e5_m_per_s": 0.54, "resistivity_times_mean_free_path_1e-16_ohm_m2": 150, "lowest_plasma_frequency_eV": 0.22, "highest_plasma_frequency_eV": 0.62, "resistivity_times_mean_free_path_along_best_axis_1e-16_ohm_m2": 85.4, "resistivity_times_mean_free_path_along_worst_axis_1e-16_ohm_m2": 495, "spin_polarisation_of_current_percent": 100}, "structure": {"cell": {"a": 7.353, "b": 12.802, "c": 8.037, "beta": 107.91}, "sites": [["Tl", "2a", 0, 0, 0], ["Tl", "4g", 0, 0.3311, 0], ["Pa", "2d", 0, 0.5, 0.5], ["Pu", "4h", 0, 0.1665, 0.5], ["Se", "4i", 0.2451, 0, 0.7108], ["Se", "8j", 0.2314, 0.338, 0.7091]], "relaxed_in": "r²SCAN+rVV10", "starting_structure": "a calculated one from the Alexandria database"}, "ground_state": {"method": "r²SCAN+rVV10", "program": "dft", "energy_above_hull_meV_per_atom": 23, "magnetic_order": "ferromagnetic"}, "notes_on_the_results": {"notes": ["The plasma frequency is 0.62 eV along a, 0.39 along b and 0.22 normal to the ab plane, with a root mean square of 0.44.", "The resistivity times λ is 85.4 × 10⁻¹⁶ Ω m² along a, 158 along b and 495 normal to the ab plane, with a harmonic mean of 150.", "The mean plasma frequency is 0.44 eV for the majority spin and 0.00 eV for the minority spin, which add in squares. In these sums the two spins have 0.78 and 0.00 states per eV and atom. With one relaxation time, the current's spin polarisation is 100%, in favour of the majority spin."]}, "run_times": {"this_property": ["r²SCAN+rVV10 single point with band energies, 5 runs (12 atoms, 294 k-points, spin-polarised): from 21 min (bands at 185 k-points) to 29 min (bands at 72 k-points) on 16 vCPUs (Intel Xeon), summing to 2.0 h.", "BoltzTraP2, band interpolation and Boltzmann transport, 3 runs (12 atoms, 9 bands): from 3 s (185 irreducible k-points) to 4 s (504 irreducible k-points) on 4 vCPUs (Intel Xeon), summing to 11 s.", "Together these used 32 vCPU-hours."]}}